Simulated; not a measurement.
{"formula": "K2SnCl6", "space_group": "Fm-3m", "property": "Bader charges", "method": {"name": "r²SCAN+rVV10, with Bader's analysis of the density", "program": "our DFT code", "known_error": "In our tests on over 100 crystals, our DFT code's and VASP's mean charges of an element differed by 0.01 e in the median, and by about 0.3 e at most, in perchlorates, where our DFT code's match a calculation with all the electrons."}, "notes": ["A Bader charge is not an oxidation state: in a salt it's usually smaller, and in an alloy it also counts how the atoms share the space.", "Our own script averages the atoms' charges, and gives any maximum of the density on a bond between two like atoms of a non-metal or metalloid to those atoms.", "The values leave out spin–orbit coupling.", "The remaining notes are on the crystal's structure and ground state.", "A real form can lie above another if it is made at high pressure or temperature. DFT can also misrank two forms, as r²SCAN puts rutile above anatase, and hcp Co above bcc.", "The gap of a halide in r²SCAN+rVV10 is typically 25 to 35% too narrow, by our tests."], "caution": "The crystal's structure or ground state is in some doubt; see the notes after the results.", "structure": {"cell": {"a": 9.882}, "sites": [["K", "8c", 0.25, 0.25, 0.25], ["Sn", "4a", 0, 0, 0], ["Cl", "24e", 0.2465, 0, 0]], "relaxed_in": "r²SCAN+rVV10", "starting_structure": "a measured one from the Crystallography Open Database"}, "values": {"mean_charges_e": {"K": 0.89, "Sn": 2.14, "Cl": -0.65}, "mean_basin_volumes_Å3": {"K": 22.2, "Sn": 12.1, "Cl": 30.8}}, "ground_state": {"method": "r²SCAN+rVV10", "program": "our DFT code", "energy_above_hull_meV_per_atom": 6, "magnetic_order": "none"}, "notes_on_the_results": {"notes": ["The remaining notes are on the crystal's structure and ground state.", "The crystal lies 6 meV per atom above another structure of this formula, one from the Materials Project in space group P2_1/c."]}, "run_times": {"this_property": ["Our DFT code, r²SCAN+rVV10 single point with Bader charges (9 atoms, 6×6×6 k-mesh): 14 s on 4 vCPUs (AMD EPYC)."]}}